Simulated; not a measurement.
{"material": "amorphous Si₆₄Ge₃₆ oxide", "family": "silicate glasses and oxynitrides", "design": {"base": "Si", "second": "Ge", "second_percent": 36, "third": null, "third_percent": 0, "fourth": null, "fourth_percent": 0, "nitrogen": 0}, "nominal_atomic_percent": {"Ge": 12.0, "O": 66.67, "Si": 21.33}, "method": "One cell of this glass, which learned potentials quenched from the melt and DFT then relaxed. One cell's values scatter about the glass's. Springs kept the hot anions from pairing. So fast a quench leaves more disorder than a real glass has, and the composition may really crystallise or unmix. VASP then calculated the cells in r²SCAN+rVV10 at one k-point, without spin. A cell counts as relaxed if no force is over 0.15 eV/Å. A learned potential proposes how the ions follow a strain or a field, and directions in which it slides are pinned. That can leave one cell's modulus a fifth too high. The moduli are Voigt's averages, an upper bound. Neighbours are counted within 1.32 times the cation's usual distance to its three nearest anions, and their means are over the cations. The mean bond length averages each kind of bond's median. The formation energy is from the elements' crystals and molecules, whose runs had their own cutoff and k-meshes, with no correction. The electrons' responses are plain r²SCAN's. The spectrum is of independent electrons on a finer mesh, with the empty bands raised by HSE06's shift. Tauc's line is fitted where α is 30,000 to 200,000 per cm, and no gap is given where it ends well below the cells' lowest transitions. The index is at 633 nm, from ε∞ in a finite field, with that spectrum's dispersion.", "check_against_measurements": {"summary": "Against measurements on dense films and bulk glasses of oxides and oxynitrides, this method's mean error, and its root-mean-square error in a change, were: density 1% low and 5% (45 cases); Young's modulus 18% low and 21% (29 cases); index 1% high and 3% (34 cases); dielectric constant κ 3% low and 37% (76 cases); Tauc gap 13% low and 23% (31 cases, and 1 with no value). Over amorphous materials of all sorts, they were 1% high and 2% for 50 bond lengths, and 1% high and 13% for 53 coordination numbers. No formation energy or thermal conductivity was compared.", "properties": {"density": {"bar": "met", "least_change_taken_as_resolved": "12%"}, "Young's modulus": {"bar": "missed, with an error in a change of 21% (23% among films), against a bar of 11% and 64% for predicting no change", "least_change_taken_as_resolved": "26%"}, "refractive index": {"bar": "missed, with an error in a change of 4.1% among films, against a bar of 3.5% and 19% for predicting no change", "least_change_taken_as_resolved": "7%"}, "dielectric constant κ": {"bar": "missed, with an error in a change of 37% (45% among films), against a bar of 15% and 90% for predicting no change", "least_change_taken_as_resolved": "57%"}, "Tauc gap": {"bar": "missed, with an error in a change of 23%, against a bar of 9% and 39% for predicting no change", "least_change_taken_as_resolved": "26%"}, "mean bond length": {"bar": "missed, with an error in a change of 2.7% among films, against a bar of 2% and 22% for predicting no change", "least_change_taken_as_resolved": "4%"}, "mean coordination number": {"bar": "missed, with an error in a change of 13% (15% among films), against a bar of 10% and 69% for predicting no change", "least_change_taken_as_resolved": "17%"}}}, "atoms_in_the_cell": {"Ge": 12, "O": 66, "Si": 21}, "density_g_per_cm3": 2.672, "youngs_modulus_gpa": 56.679, "mean_coordination": 4.03, "mean_bond_length_angstrom": 1.666, "formation_energy_ev_per_atom": -2.499, "bulk_modulus_gpa": 34.186, "shear_modulus_gpa": 23.159, "failures": [], "structure_from_the_learned_potential": {"cubic_cell_side_angstrom": 11.623, "positions_angstrom": {"Ge": [[4.786, 1.564, 4.48], [3.743, 3.185, 9.002], [1.889, 5.308, 4.541], [2.585, 11.025, 3.86], [4.473, 4.1, 6.184], [6.54, 7.632, 9.962], [7.154, 0.179, 6.144], [3.604, 6.017, 10.517], [11.167, 7.17, 0.976], [3.308, 8.092, 4.738], [10.098, 8.722, 8.769], [9.852, 3.117, 10.716]], "O": [[9.515, 3.767, 0.736], [4.609, 2.33, 10.243], [4.554, 2.942, 7.473], [0.578, 8.388, 0.266], [0.275, 2.332, 3.791], [3.104, 5.075, 0.297], [6.196, 1.846, 0.651], [11.296, 9.849, 8.177], [1.746, 1.484, 10.931], [10.295, 0.544, 2.842], [2.403, 7.28, 10.295], [2.869, 4.721, 5.863], [3.178, 10.78, 2.244], [3.775, 4.928, 9.189], [9.586, 0.041, 9.002], [10.433, 7.801, 2.433], [3.049, 7.576, 1.158], [6.292, 8.424, 8.414], [9.836, 6.667, 11.622], [5.581, 0.674, 5.765], [10.191, 1.314, 11.351], [1.119, 0.965, 1.734], [2.867, 9.753, 5.024], [3.519, 2.117, 1.073], [5.59, 1.172, 3.024], [4.309, 8.172, 3.34], [9.144, 9.858, 3.604], [4.939, 3.261, 4.717], [2.124, 2.694, 8.686], [8.87, 8.785, 7.542], [0.273, 4.701, 4.862], [7.098, 7.561, 6.083], [8.86, 9.481, 1.123], [2.513, 4.918, 2.947], [0.656, 5.908, 1.373], [9.515, 9.262, 10.307], [8.014, 11.317, 11.012], [1.274, 3.458, 1.116], [4.474, 7.487, 5.871], [6.96, 10.163, 6.528], [1.89, 7.071, 4.665], [5.666, 6.773, 1.657], [0.864, 11.292, 3.919], [10.462, 7.05, 9.062], [7.806, 2.704, 2.559], [6.179, 6.123, 4.127], [7.794, 7.759, 2.872], [9.876, 4.101, 3.307], [2.721, 9.771, 11.429], [8.592, 0.451, 4.832], [4.975, 9.31, 1.11], [6.961, 8.908, 11.049], [3.175, 0.944, 4.461], [0.536, 0.67, 8.756], [7.76, 0.151, 2.289], [9.593, 4.663, 9.851], [8.436, 2.249, 9.949], [11.468, 3.063, 9.904], [5.13, 6.869, 10.609], [4.501, 0.004, 11.602], [8.129, 1.365, 6.983], [10.616, 0.376, 6.647], [7.783, 5.244, 2.151], [10.037, 2.755, 5.541], [5.671, 5.313, 6.528], [7.907, 6.593, 9.778]], "Si": [[8.963, 11.421, 3.287], [8.765, 3.949, 2.12], [7.318, 8.709, 7.193], [1.917, 4.91, 1.416], [2.157, 8.266, 11.57], [6.857, 1.502, 2.082], [5.856, 6.648, 5.623], [0.976, 1.986, 9.597], [0.231, 0.891, 3.059], [9.029, 0.786, 10.356], [10.933, 3.499, 4.354], [1.908, 2.016, 0.807], [9.465, 6.208, 10.09], [6.874, 6.442, 2.7], [4.523, 7.911, 1.779], [9.493, 1.348, 6.057], [4.698, 1.605, 0.059], [8.312, 9.749, 11.258], [10.943, 11.446, 8.175], [3.838, 10.424, 0.796], [9.059, 8.663, 2.487]]}}, "structure_relaxed_by_dft": {"cubic_cell_side_angstrom": 11.609, "positions_angstrom": {"Ge": [[4.767, 1.574, 4.471], [3.735, 3.184, 8.981], [1.894, 5.302, 4.534], [2.571, 11.021, 3.864], [4.49, 4.108, 6.177], [6.534, 7.615, 9.945], [7.133, 0.195, 6.149], [3.584, 6.017, 10.495], [11.147, 7.159, 0.986], [3.313, 8.089, 4.734], [10.097, 8.696, 8.761], [9.839, 3.092, 10.706]], "O": [[9.497, 3.73, 0.74], [4.606, 2.356, 10.237], [4.56, 2.935, 7.46], [0.564, 8.385, 0.277], [0.282, 2.337, 3.778], [3.1, 5.078, 0.296], [6.196, 1.866, 0.655], [11.297, 9.82, 8.161], [1.756, 1.474, 10.909], [10.272, 0.559, 2.842], [2.387, 7.289, 10.282], [2.883, 4.726, 5.855], [3.178, 10.776, 2.249], [3.723, 4.93, 9.157], [9.578, 0.025, 8.983], [10.416, 7.784, 2.448], [3.04, 7.579, 1.162], [6.286, 8.423, 8.407], [9.817, 6.65, 0.007], [5.558, 0.673, 5.757], [10.183, 1.285, 11.337], [1.12, 0.961, 1.729], [2.858, 9.747, 5.026], [3.512, 2.132, 1.079], [5.574, 1.163, 3.019], [4.326, 8.178, 3.34], [9.127, 9.848, 3.614], [4.952, 3.272, 4.703], [2.121, 2.678, 8.657], [8.864, 8.774, 7.544], [0.277, 4.702, 4.86], [7.101, 7.565, 6.066], [8.87, 9.475, 1.132], [2.518, 4.888, 2.94], [0.656, 5.905, 1.391], [9.519, 9.236, 10.302], [7.996, 11.283, 10.985], [1.255, 3.457, 1.083], [4.474, 7.472, 5.868], [6.95, 10.162, 6.529], [1.895, 7.067, 4.625], [5.653, 6.76, 1.644], [0.846, 11.277, 3.916], [10.466, 7.023, 9.059], [7.797, 2.695, 2.584], [6.163, 6.111, 4.118], [7.773, 7.752, 2.863], [9.871, 4.104, 3.298], [2.71, 9.777, 11.418], [8.57, 0.457, 4.827], [4.97, 9.307, 1.098], [6.967, 8.863, 11.06], [3.151, 0.963, 4.458], [0.544, 0.652, 8.729], [7.743, 0.144, 2.281], [9.575, 4.642, 9.854], [8.419, 2.229, 9.94], [11.448, 3.032, 9.881], [5.119, 6.853, 10.586], [4.497, 0.023, 11.593], [8.12, 1.383, 6.982], [10.596, 0.364, 6.625], [7.772, 5.234, 2.139], [10.027, 2.751, 5.525], [5.697, 5.311, 6.534], [7.905, 6.583, 9.75]], "Si": [[8.946, 11.41, 3.285], [8.752, 3.939, 2.126], [7.312, 8.708, 7.183], [1.914, 4.898, 1.414], [2.145, 8.273, 11.562], [6.846, 1.501, 2.086], [5.861, 6.642, 5.617], [0.981, 1.964, 9.572], [0.227, 0.894, 3.052], [9.018, 0.765, 10.339], [10.924, 3.503, 4.348], [1.903, 2.014, 0.801], [9.456, 6.189, 10.08], [6.859, 6.43, 2.69], [4.521, 7.91, 1.776], [9.475, 1.352, 6.049], [4.696, 1.625, 0.066], [8.313, 9.72, 11.253], [10.934, 11.414, 8.148], [3.833, 10.427, 0.799], [9.045, 8.652, 2.5]]}}, "run_times": ["melt and quench on the learned potential PET-MAD-S 1.6 (with VASP's single points, to correct its pressure), 4 runs (99 atoms): 6,201 to 7,591 s each on 4 vCPUs (AMD EPYC).", "r²SCAN+rVV10 relaxation in VASP, 6 runs (99 to 102 atoms): 519 to 1,653 s each on 16 vCPUs (AMD EPYC, Intel Xeon).", "r²SCAN response to a field in VASP, 4 runs (99 to 102 atoms): 1,410 to 2,679 s each on 16 vCPUs (AMD EPYC).", "r²SCAN+rVV10 force constants in VASP, 4 runs (99 to 102 atoms): 1,139 to 3,195 s each on 16 vCPUs (AMD EPYC, Intel Xeon).", "r²SCAN+rVV10 elastic constants in VASP, 6 runs (99 to 102 atoms): 1,441 to 4,283 s each on 16 vCPUs (AMD EPYC, Intel Xeon).", "HSE06 levels in VASP, 4 runs (99 to 102 atoms): 247 to 324 s each on 16 vCPUs (AMD EPYC).", "r²SCAN optical spectrum in VASP, 4 runs (99 to 102 atoms): 504 to 1,074 s each on 16 vCPUs (AMD EPYC).", "melt and quench on the learned potential PET-MAD-S 1.6, 2 runs (102 atoms): 4,844 to 5,424 s each on 4 vCPUs (Intel Xeon)."]}